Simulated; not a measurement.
{"property": "core-level binding energies and their shifts (XPS)", "surface": "Ge(100)-(2×1), with one OH and one H on each dimer, and every OH on the same side of the row", "species": "O3 (ozone), after a reaction on the surface. It is split into O (bonded to the surface's Ge) and O2 (bonded to the surface's Ge). Within the adsorbate 1 O–O bond opened. Within the slab 2 Ge–Ge bonds opened.", "structure_from": "r²SCAN+rVV10 in our DFT code relaxed it, after a search with a learned potential. That search was for the whole adsorbate and met this product on the way, so other products may lie lower, and the barrier to it wasn't calculated. In that functional it lies at -5.87 eV from the clean slab and the free adsorbate.", "series": ["Core levels of the products of the adsorption of oxidants on Ge(100)-(2×1), with one OH and one H on each dimer, and every OH on the same side of the row, changing the oxidant", "Core levels of the products of the adsorption of O3 on Ge(100), changing how the surface is ended"], "slab": "The slab was cut from the bulk crystal, with 7 atomic layers and an H-capped back. The lowest 2 layers and their H are held. The best arrangements from annealing with the learned potential PET-MAD-S were at most 0.01 eV lower in DFT. Here its cell has 56 Ge, 24 H and 7 O in all, on 1.28 nm², which makes 0.78 of the added species per nm².", "definition": "A binding energy is the energy that takes one electron out of that atom's core shell, with the other electrons relaxed and the nuclei held, as in the main line of an X-ray photoelectron spectrum (XPS). It counts from the clean face's vacuum level, with the substrate's own lines held where they are on the clean face, as spectra are aligned in practice. A measured spectrum counts from the sample's Fermi level, and so lies several eV lower, so it's the distances between the lines here, the substrate's included, that compare with one. A shift is this line less the other, so that a positive one is a higher binding energy. Its initial-state part is the change in the depth of the shell's Kohn–Sham level without a hole, and its final-state part is the rest, which is negative where the hole is better screened. Satellites, multiplets and vibrations are left out.", "method": "Plane-wave PAW DFT in VASP 6.6.1, in r²SCAN, HSE06 and PBEsol, all on that one structure, with a cutoff of 450 eV, real-space projectors, Gaussian smearing of 0.05 eV, a shifted 2×2 mesh, and the Coulomb kernel cut off across the vacuum. The PAW files are Ge_d, H and O. Each energy is the difference of two self-consistent total energies, with and without the hole (ΔSCF). The hole is spherical and has no spin, and the rest of the core is frozen. The runs have no spin. The electron leaves the slab. Our own classical correction turns the thin slab, with a hole in every cell, into a thick solid with one hole. It treats the hole as a charge in a layered dielectric (after Komsa and Pasquarello, Phys. Rev. Lett. 110, 095505, 2013), whose permittivity is the slab's own answer to a field in r²SCAN. With a hole the bands' fillings are held, with few or no empty bands, so VASP's warnings of too few bands and of their order are expected. The energy is minimised until a step gains under 3 meV, or for at most 16 steps (twice, if those still gain over 30), in PBEsol from the ground state's orbitals, and then in each other functional from the last one's. That aims at the state which grows out of the ground state, though where the hole pulls an empty level down, electrons can drift into it. Ge's 3d shell is in the valence, so a hole in its 3p shell stands in for one in 3d. HSE06 took one point of that mesh, plus r²SCAN's change from there to the whole mesh. Charges are Bader's, from critic2, and count the hole's own. They're only a rough guide to a shift, since a hole makes its atom's basin swell, and the border between two atoms of one element moves easily. So a species' gain of Bader electrons overstates what the hole draws from the slab, most of all where its atom is bonded to the surface. A bond here is a distance within about 0.4 Å of the sum of two covalent radii.", "scale": "The calculation gives only differences, so each functional is made to match one measured line of each element, which no shift depends on: O 1s at 539.9 eV in H2O gas (as given by Ozaki et al., 2016); Ge 3d5/2 at 36.85 eV in GeH4 gas (our estimate from the unresolved doublet's 36.9 eV in Perry and Jolly, 1973, on a later calibration).", "known_errors": "Our lab check was on bare and ended faces of Si, Ge, diamond and SiC, small organic molecules on Si and Ge, and bare III–V faces. r²SCAN missed 31 measured shifts between two lines of one element in one sample by 0.12 eV on average, or 25% of their mean size (HSE06 by 0.12 eV and PBEsol by 0.14 eV), and by 0.6 at most, and had the right sign in 24 of the 25 of 0.2 eV or more. It missed 6 distances between lines of unlike elements by 0.17 eV on average, or 0.06% (HSE06 by 0.16 eV and PBEsol by 0.24 eV), and by 0.3 at most. In a change of those from one species or surface to another it missed by 0.23 eV, or 25% of the changes' mean size. That met our own marks. On the molecules by which we chose the PAW files, r²SCAN's shifts differed on average from those of all-electron PySCF, whose whole core relaxes, by 0.03 eV for O (2%; 8 molecules; 0.05 eV in the final-state part alone) and 0.04 eV for Ge (1%; 5 molecules; 0.10 eV in the final-state part alone). In tests on a few insulators and semiconductors, a line moved by 0.03 eV on average and 0.16 at most with the holes twice as far apart, at the same coverage (21 holes, in PBEsol); by 0.03 eV on average and 0.10 at most with a thicker slab (9 holes, in PBEsol); by 0.01 eV on average and 0.08 at most with a finer k-mesh (15 holes, in PBEsol); by 0.03 eV on average and 0.13 at most with a cutoff of 600 eV and exact projectors (9 holes, in r²SCAN). No shift of a surface species from a free molecule was checked against measurements, and such a one also has the error of the face's vacuum level. The lines are for this coverage, and include the field of the species in the other cells. In three PBEsol tests outside metals, a quarter of the coverage moved a line by 0.14 to 0.37 eV, or 14 to 27% of the species' change to the vacuum level. A line also depends on its structure: bonds 0.02 Å shorter moved one molecule's Hf 4f by 0.22 eV.", "substrate": {"about": "Its own lines are of a hole on one atom near the clean slab's middle, which is only 6 Å under its outermost atoms, moved by their initial-state shifts to the mean of that element's atoms there.", "binding_energy_eV": {"Ge 3d5/2": {"r²SCAN": 33.84, "HSE06": 33.95, "PBEsol": 33.87}}, "standard_deviation_of_those_atoms'_levels_in_r²SCAN_eV": {"Ge": 0.11}, "electronic_permittivity_in_the_slab's_middle_in_r²SCAN": 13.7, "change_of_the_vacuum_level_from_the_clean_face's_in_r²SCAN_eV": 0.26}, "lines": [{"line": "O 1s", "atom": "O1", "which_is": "O, bonded to 2 Ge of the surface", "atoms_like_it_with_itself": 1, "bond_lengths_ang": {"surface Ge": [1.75, 1.8]}, "height_over_the_clean_face's_outermost_heavy_atom_ang": -1.5, "binding_energy_eV": {"r²SCAN": 535.03, "HSE06": 535.02, "PBEsol": 535.09}, "shifts": [{"from": "free O3's O bonded to O", "eV": {"r²SCAN": -6.72, "HSE06": -6.73, "PBEsol": -6.68}, "initial-state_part_in_r²SCAN_eV": -3.16, "final-state_part_in_r²SCAN_eV": -3.56}], "in_r²SCAN": {"bader_charge_without_and_with_the_hole_e": [-1.24, -0.76], "species'_gain_of_bader_electrons_with_the_hole": 0.51, "correction_for_the_hole's_images_already_included_eV": 2.24}}, {"line": "O 1s", "atom": "O2", "which_is": "O in O2, bonded to O, and to Ge of the surface", "atoms_like_it_with_itself": 2, "bond_lengths_ang": {"O": [1.48], "surface Ge": [1.81]}, "height_over_the_clean_face's_outermost_heavy_atom_ang": -0.2, "doubt": "Its energy was slow to settle, probably as electrons drifted into a level that the hole pulls down. So every functional's value may include some or all of that transfer, and a measured line may be split, or lie higher. ", "binding_energy_eV": {"r²SCAN": 536.16, "HSE06": 536.28, "PBEsol": 536.2}, "shifts": [{"from": "free O3's O bonded to O", "eV": {"r²SCAN": -5.59, "HSE06": -5.48, "PBEsol": -5.58}, "initial-state_part_in_r²SCAN_eV": -1.95, "final-state_part_in_r²SCAN_eV": -3.64}], "in_r²SCAN": {"bader_charge_without_and_with_the_hole_e": [-0.64, -0.4], "species'_gain_of_bader_electrons_with_the_hole": 0.58, "range_of_the_like_atoms'_initial-state_shifts_from_this_one_eV": [0.0, 0.13], "correction_for_the_hole's_images_already_included_eV": 2.28}}, {"line": "Ge 3d5/2", "atom": "Ge3", "which_is": "surface Ge bonded to O and Ge, and to 2 O of the species", "atoms_like_it_with_itself": 1, "bond_lengths_ang": {"O": [1.79], "Ge": [2.39], "species O": [1.75, 1.81]}, "height_over_the_clean_face's_outermost_heavy_atom_ang": -1.2, "binding_energy_eV": {"r²SCAN": 35.25, "HSE06": 35.39, "PBEsol": 35.14}, "shifts": [{"from": "the substrate's own line", "eV": {"r²SCAN": 1.41, "HSE06": 1.43, "PBEsol": 1.27}, "initial-state_part_in_r²SCAN_eV": 0.56, "final-state_part_in_r²SCAN_eV": 0.85}], "in_r²SCAN": {"bader_charge_without_and_with_the_hole_e": [1.75, 1.85], "correction_for_the_hole's_images_already_included_eV": 2.26}}, {"line": "Ge 3d5/2", "atom": "Ge4", "which_is": "surface Ge bonded to 3 Ge, and to O of the species", "atoms_like_it_with_itself": 1, "bond_lengths_ang": {"Ge": [2.45, 2.47, 2.52], "species O": [1.8]}, "height_over_the_clean_face's_outermost_heavy_atom_ang": -2.8, "binding_energy_eV": {"r²SCAN": 34.33, "HSE06": 34.47, "PBEsol": 34.32}, "shifts": [{"from": "the substrate's own line", "eV": {"r²SCAN": 0.49, "HSE06": 0.51, "PBEsol": 0.45}, "initial-state_part_in_r²SCAN_eV": 0.27, "final-state_part_in_r²SCAN_eV": 0.22}], "in_r²SCAN": {"bader_charge_without_and_with_the_hole_e": [0.65, 0.42], "correction_for_the_hole's_images_already_included_eV": 2.15}}, {"line": "Ge 3d5/2", "atom": "Ge5", "which_is": "surface Ge bonded to H and 2 Ge, and to O of the species", "atoms_like_it_with_itself": 1, "bond_lengths_ang": {"H": [1.54], "Ge": [2.43, 2.45], "species O": [1.82]}, "height_over_the_clean_face's_outermost_heavy_atom_ang": -1.6, "binding_energy_eV": {"r²SCAN": 34.56, "HSE06": 34.67, "PBEsol": 34.52}, "shifts": [{"from": "the substrate's own line", "eV": {"r²SCAN": 0.72, "HSE06": 0.72, "PBEsol": 0.65}, "initial-state_part_in_r²SCAN_eV": 0.24, "final-state_part_in_r²SCAN_eV": 0.48}], "in_r²SCAN": {"bader_charge_without_and_with_the_hole_e": [0.89, 0.74], "correction_for_the_hole's_images_already_included_eV": 2.23}}], "agreement_of_the_functionals": {"shifts_whose_sign_they_agree_on": 5, "shifts_whose_sign_they_disagree_on": 0, "their_mean_span": "0.09 eV, or 3% of the shifts' mean size"}, "clean_face's_top_atoms'_binding_energies_in_r²SCAN_eV": ["O bonded to H and Ge, 0.0 Å deep: 536.06", "Ge bonded to O and 3 Ge, 1.7 Å deep: 34.35", "Ge bonded to H and 3 Ge, 1.6 Å deep: 33.93", "Ge bonded to 4 Ge, 2.9 Å deep: 33.77"], "structure": {"about": "In Å, with z along the outward normal. The atoms with lines are numbered, and the rest of the species and the slab's nearest atoms follow.", "cell_ang": [[11.313, 0.0, 0.0], [0.0, 11.313, 0.0], [0.0, 0.0, 22.0]], "atoms": ["O1 0.00 0.00 0.00", "O2 2.56 -0.46 1.25", "Ge3 1.57 0.73 0.31", "Ge4 -0.43 -1.19 -1.28", "Ge5 3.84 -2.51 -0.07", "O 2.30 -1.65 0.41", "H 4.49 -3.05 1.21", "O 1.35 2.04 1.51", "H 0.87 1.74 2.29", "Ge 2.69 1.76 -1.53", "Ge 2.47 -3.99 -1.43", "Ge 5.33 -1.06 -1.37", "Ge -1.25 -3.17 -0.11", "Ge -1.79 0.27 -2.74", "Ge 1.15 -2.44 -2.80", "H 3.12 2.86 1.66", "Ge 4.52 2.66 -0.18", "O -1.86 -2.85 1.54"]}, "run_times": ["the ground state of a slab in VASP, in PBEsol and then r²SCAN, with its answer to a field (87 atoms): 972 s on 16 vCPUs (AMD EPYC).", "the ground state of a slab in VASP, in PBEsol and then r²SCAN and then HSE06 (87 atoms): 2,165 s on 16 vCPUs (AMD EPYC).", "a core hole of a slab in VASP, in PBEsol and then r²SCAN, 5 runs (87 atoms): 475 to 642 s each on 16 vCPUs (AMD EPYC, Intel Xeon).", "a core hole of a slab in VASP, in PBEsol and then r²SCAN and then HSE06, 5 runs (87 atoms): 1,152 to 1,861 s each on 16 vCPUs (AMD EPYC, Intel Xeon).", "a core hole of a slab in VASP, in r²SCAN (87 atoms): 1,487 s on 16 vCPUs (Intel Xeon).", "a core hole of a slab in VASP, in r²SCAN and then HSE06 (87 atoms): 2,590 s on 16 vCPUs (Intel Xeon)."]}